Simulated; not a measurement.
{"property": "binding energies and charge levels of a defect pair", "host": "bixbyite Sc₂O₃", "formula": "Sc2O3", "space_group": "Ia-3", "defect": "F on a site of O next to an interstitial H", "symbol": "F_O–H_i", "method": "The defects' values and the gaps are calculated by DFT, and not measured. The main ones are the hybrid HSE06's, with PBE0's and r²SCAN's beside them where those were obtained. The program is the DFT code, a plane-wave PAW code, at 420 eV, with one mean-value k-point in each supercell. In every functional the cell is held at r²SCAN's lattice, and the host's sites and the distances between them are r²SCAN's. At each charge r²SCAN relaxed many starts in the small cell (sites, bonds made or broken, spins and random moves), and the best of those in the main cell. HSE06 then relaxed the best few at the charges that might be stable, with further starts where a carrier might settle on one atom. PBE0, whose gap is wider, relaxed HSE06's lowest states again. Charged cells have Kumagai and Oba's correction (Phys. Rev. B 89, 195205), by our own code, with the static permittivity. Band edges are the perfect crystal's in the same functional, a hybrid's from a coarse mesh plus r²SCAN's change to a fine one, and they aren't shifted to the measured gap. As a check of the size, r²SCAN's lowest structures were relaxed again in the large cell. There is no spin–orbit coupling, dispersion term or vibrational energy. Each run's spin is collinear and fixed. Open shells with no net spin were tried only on dangling bonds in a covalent crystal, or where some moments had turned over by themselves. Holes on separate anions were mostly tried only with parallel spins, so their net spin is undecided.", "known_error": "Against 60 measured levels of pairs, most of them in Si and none a deep one in an oxide, this method's HSE06 missed by 0.09 eV on average and by at most 0.42, so close levels or spins may be in the wrong order, and 14 of the 60 came out metastable or at or beyond a band's edge. Against 18 measured binding energies HSE06 missed by 0.21 eV on average and by at most 0.74, nearly always binding too strongly. Other functionals' values weren't checked against measurements. Levels in wide-gap oxides and nitrides are probably less sure, since they move with the share of exact exchange. The large cell moved about 95% of r²SCAN's levels and bindings by 0.09 eV or less, though it tends to move a layered host's further. Searching 61 defects again, with three times the random moves, found a lower state in HSE06 for 5 of them, by 0.2 to 0.5 eV, and at 7 of 183 stable charges.", "definitions": "The two parts are nearest neighbours of their kinds of site, and an interstitial lies beside its partner or on an atom beside it. A binding energy is the separate parts' energy less the pair's, so it's positive where they attract. At a fixed charge the parts share it in the cheapest way that their counted states allow, which may leave a hole (h⁺) or an electron (e⁻) to the crystal. At a given Fermi level each has its own stable charge, and electrons come and go at that level. A neutral defect is the lowest of its neutral state and its charged ones with their carriers given to the crystal, at the band's edge or self-trapped. Each charge has the lowest sites, shape and spin that were found for it, so a level may join states on unlike sites. Levels are thermodynamic. Stable charges, structures and unlabelled values are HSE06's. A level at or just beyond an edge is of a localised state, and may lie inside the real gap, above all where HSE06's is too narrow. Another functional's values are for the same charges, from its own valence band, and may lie outside its own gap. They're left out where no such state was obtained in it, or its lowest isn't counted. A state isn't counted if a carrier has over 30% of its weight spread on the far half of the atoms, so shallow, hydrogen-like levels are missing, and such a donor or acceptor shows as charged across the gap. Nor is one in which the host breaks down at an extreme charge, by joining its anions with more holes than the parts bring or by further atoms leaving their sites, though most that have a milder charge's shape do count, as do most pairs with v_O at +2. Such states weren't searched in full. A state's energy is its cell's less the perfect cell's, with its electrons exchanged at the valence band's top and no reservoir for its atoms. Its nearest atoms are in Å from its middle. An atom's moment is the spin in its share of the cell, which can be a neighbour's dangling bond's. A small v is a vacancy.", "band_gap_eV": {"HSE06": 5.7, "PBE0": 6.45, "r2SCAN": 4.44}, "binding_energies": {"at_fixed_charge": [{"reaction": "F_O(+1) + H_i(+1) → F_O–H_i(+2)", "binding_eV": {"HSE06": -0.17, "PBE0": -0.17, "r2SCAN": -0.17, "r2SCAN_in_the_large_cell": -0.18}}, {"reaction": "F_O(+1) + H_i(-1) → F_O–H_i(0)", "binding_eV": {"HSE06": 0.43, "PBE0": 0.43, "r2SCAN": 0.41, "r2SCAN_in_the_large_cell": 0.39}}, {"reaction": "F_O(0) + H_i(-1) → F_O–H_i(-1)", "binding_eV": {"HSE06": 0.18, "PBE0": 0.18, "r2SCAN": 0.2, "r2SCAN_in_the_large_cell": 0.17}}, {"reaction": "F_O(-1) + H_i(-1) → F_O–H_i(-2)", "binding_eV": {"HSE06": -0.04, "PBE0": -0.04, "r2SCAN": -0.04, "r2SCAN_in_the_large_cell": -0.05}}], "by_fermi_level_in_HSE06": [{"fermi_level": "the host's own trapped hole's", "reaction": "F_O(+1) + H_i(+1) → F_O–H_i(+2)", "binding_eV": {"HSE06": -0.17}}, {"fermi_level": "mid-gap", "reaction": "F_O(+1) + H_i(+1) → F_O–H_i(+2)", "binding_eV": {"HSE06": -0.17}}, {"fermi_level": "the conduction band's bottom", "reaction": "F_O(-1) + H_i(-1) → F_O–H_i(-2)", "binding_eV": {"HSE06": -0.04}}], "between_neutral_defects_in_HSE06": {"binding_eV": {"HSE06": 3.52}, "with_their_carriers_in_the_crystal": []}}, "stable_charges_in_HSE06": [2, 0, -1, -2], "charge_transition_levels": [{"transition": "(+2/0)", "above_valence_band_eV": {"HSE06": 3.49, "PBE0": 3.87, "r2SCAN": 2.67, "r2SCAN_in_the_large_cell": 2.68}, "below_conduction_band_in_HSE06_eV": 2.2}, {"transition": "(0/-1)", "above_valence_band_eV": {"HSE06": 5.53, "PBE0": 5.92, "r2SCAN": 4.64, "r2SCAN_in_the_large_cell": 4.65}, "below_conduction_band_in_HSE06_eV": 0.17}, {"transition": "(-1/-2)", "above_valence_band_eV": {"HSE06": 5.6, "PBE0": 5.99, "r2SCAN": 4.8, "r2SCAN_in_the_large_cell": 4.77}, "below_conduction_band_in_HSE06_eV": 0.1}], "levels_of_metastable_charges_between": [{"transition": "(+2/+1)", "above_valence_band_eV": {"HSE06": 5.2, "r2SCAN": 4.2}, "below_conduction_band_in_HSE06_eV": 0.5}, {"transition": "(+1/0)", "above_valence_band_eV": {"HSE06": 1.79, "r2SCAN": 1.14}, "below_conduction_band_in_HSE06_eV": 3.91}], "parts_alone": {"F_O": {"stable_charges_in_HSE06": [1, 0, -1], "charge_transition_levels": [{"transition": "(+1/0)", "above_valence_band_eV": {"HSE06": 5.28, "PBE0": 5.67, "r2SCAN": 4.42, "r2SCAN_in_the_large_cell": 4.43}, "below_conduction_band_in_HSE06_eV": 0.42}, {"transition": "(0/-1)", "above_valence_band_eV": {"HSE06": 5.38, "PBE0": 5.77, "r2SCAN": 4.56, "r2SCAN_in_the_large_cell": 4.55}, "below_conduction_band_in_HSE06_eV": 0.32}]}, "H_i": {"stable_charges_in_HSE06": [1, -1], "charge_transition_levels": [{"transition": "(+1/-1)", "above_valence_band_eV": {"HSE06": 3.79, "PBE0": 4.17, "r2SCAN": 2.97, "r2SCAN_in_the_large_cell": 2.96}, "below_conduction_band_in_HSE06_eV": 1.9}], "levels_of_metastable_charges_between": [{"transition": "(+1/0)", "above_valence_band_eV": {"HSE06": 5.4, "r2SCAN": 4.41}, "below_conduction_band_in_HSE06_eV": 0.3}, {"transition": "(0/-1)", "above_valence_band_eV": {"HSE06": 2.19, "r2SCAN": 1.52}, "below_conduction_band_in_HSE06_eV": 3.51}]}}, "states": [{"method": "HSE06", "charge": 2, "stable_for_fermi_levels_eV": [0.0, 3.49], "net_spin_μB": 0, "structure": "One H lies between the sites, with 1 O at 0.99 Å. One F lies on a 4-fold site of O, with 4 Sc at 2.19 to 2.31 Å and 5 O at 2.68 to 2.76 Å. Those two atoms are 3.22 Å apart.", "energy_eV": {"HSE06": -262.969}, "of_which_Kumagai_Oba_correction_eV": 0.409, "nearest_atoms": ["H 1.13 0.73 0.89", "F -1.13 -0.73 -0.89", "O 1.48 1.36 1.57", "O 1.54 -0.36 -0.34", "Sc 3.26 0.50 0.62", "Sc -2.23 -2.36 -1.85", "Sc 0.37 0.63 -1.85", "Sc -1.86 0.63 0.77", "Sc 0.34 -1.99 0.38", "Sc 0.23 0.52 3.22", "O -0.64 1.88 -0.48", "O -0.66 -0.80 1.78", "Sc 0.22 3.10 0.99", "O -1.00 -3.37 -0.40", "O -3.21 -0.77 -2.71", "O -1.11 1.86 2.20"], "next_state_found": {"method": "HSE06", "higher_by_eV": {"HSE06": 0.03}, "net_spin_μB": 0, "structure": "One F lies on a 4-fold site of O, with 4 Sc at 2.18 to 2.33 Å and 5 O at 2.68 to 2.75 Å. One H lies between the sites, with 1 O at 0.99 Å. Those two atoms are 2.85 Å apart."}}, {"method": "HSE06", "charge": 1, "stable_for_fermi_levels_eV": null, "net_spin_μB": 1, "structure": "One H lies between the sites, with 6 O at 2.18 to 2.38 Å and 4 Sc at 2.22 to 2.33 Å. One F lies on a 4-fold site of O, with 4 Sc at 2.18 to 2.31 Å and 5 O at 2.68 to 2.76 Å. Those two atoms are 4.40 Å apart. Its largest moments, in μB, are 0.59 on H.", "energy_eV": {"HSE06": -257.772}, "of_which_Kumagai_Oba_correction_eV": 0.108}, {"method": "HSE06", "charge": 0, "stable_for_fermi_levels_eV": [3.49, 5.53], "net_spin_μB": 0, "structure": "One H lies between the sites, with 4 Sc at 1.96 to 2.32 Å and 3 O at 2.31 to 2.34 Å. One F lies on a 4-fold site of O, with 4 Sc at 2.16 to 2.50 Å and 5 O at 2.67 to 2.77 Å. Those two atoms are 4.36 Å apart.", "energy_eV": {"HSE06": -255.983}, "of_which_Kumagai_Oba_correction_eV": 0, "nearest_atoms": ["H 1.36 -1.34 -1.05", "F -1.36 1.34 1.05", "Sc 0.15 -0.47 0.22", "Sc 2.70 -2.64 -0.09", "Sc 2.32 0.02 -2.37", "Sc -2.97 2.26 -0.07", "Sc 0.01 2.21 2.53", "Sc -2.56 0.03 2.49", "O 3.60 -1.42 -1.60", "Sc 0.01 -2.66 -2.40", "O 1.26 -1.90 1.21", "O 0.80 0.93 -1.15", "O 1.23 -3.75 -1.07", "O 1.34 -1.43 -3.49", "O -1.08 -1.33 -1.18", "O -3.98 0.80 1.15", "O 1.28 0.85 1.50", "O -1.01 0.80 3.71", "O -1.41 -1.38 1.48", "O -1.39 3.13 -1.05"], "next_state_found": {"method": "HSE06", "higher_by_eV": {"HSE06": 0.08}, "net_spin_μB": 0, "structure": "One H lies between the sites, with 3 Sc at 2.07 to 2.12 Å, 1 F at 2.26 Å and 2 O at 2.31 to 2.32 Å. One F lies on a 4-fold site of O, with 4 Sc at 2.08 to 2.40 Å, 1 H at 2.26 Å and 2 O at 2.60 to 2.67 Å. Those two atoms are 2.26 Å apart."}}, {"method": "HSE06", "charge": -1, "stable_for_fermi_levels_eV": [5.53, 5.6], "net_spin_μB": 1, "structure": "One H lies between the sites, with 4 Sc at 1.96 to 2.31 Å and 3 O at 2.31 to 2.34 Å. One F lies on a 4-fold site of O, with 4 Sc at 2.17 to 2.46 Å and 5 O at 2.68 to 2.78 Å. Those two atoms are 4.33 Å apart. Its largest moments, in μB, are 0.25 on Sc.", "energy_eV": {"HSE06": -250.454}, "of_which_Kumagai_Oba_correction_eV": 0.057, "nearest_atoms": ["H 1.36 -1.32 -1.05", "F -1.36 1.32 1.05", "Sc 0.14 -0.45 0.22", "Sc 2.69 -2.61 -0.07", "Sc 2.31 0.04 -2.37", "Sc -2.96 2.27 -0.06", "Sc -2.57 0.04 2.49", "Sc 0.09 2.13 2.62", "O 3.60 -1.41 -1.60", "Sc 0.01 -2.64 -2.39", "O 0.79 0.94 -1.17", "O 1.25 -1.87 1.22", "O 1.22 -3.73 -1.06", "O 1.33 -1.41 -3.48", "O -1.09 -1.31 -1.19", "O -3.99 0.82 1.15", "O 1.30 0.86 1.43", "O -1.42 -1.38 1.48", "O -1.09 0.79 3.72", "O -1.39 3.15 -1.05"], "next_state_found": {"method": "HSE06", "higher_by_eV": {"HSE06": 0.07}, "net_spin_μB": 1, "structure": "One F lies on a 4-fold site of O, with 4 Sc at 2.15 to 2.54 Å and 5 O at 2.69 to 2.77 Å. One H lies between the sites, with 4 Sc at 2.07 to 2.23 Å and 6 O at 2.34 to 2.42 Å. Those two atoms are 3.47 Å apart. Its largest moments, in μB, are 0.30 on Sc."}}, {"method": "HSE06", "charge": -2, "stable_for_fermi_levels_eV": [5.6, 5.7], "net_spin_μB": 0, "structure": "One F lies on a 4-fold site of O, with 4 Sc at 2.15 to 2.53 Å and 5 O at 2.72 to 2.77 Å. One H lies between the sites, with 4 Sc at 1.96 to 2.30 Å and 3 O at 2.31 to 2.35 Å. Those two atoms are 4.39 Å apart.", "energy_eV": {"HSE06": -244.855}, "of_which_Kumagai_Oba_correction_eV": 0.292, "nearest_atoms": ["F -1.35 -1.07 -1.36", "H 1.35 1.07 1.36", "Sc 0.47 -0.20 0.16", "Sc 2.63 0.10 2.69", "Sc -0.02 2.39 2.33", "Sc -2.23 0.05 -2.97", "Sc -2.24 -2.51 0.02", "Sc 2.66 2.40 0.02", "O 1.42 1.61 3.61", "O -0.92 1.18 0.81", "O 1.88 -1.21 1.25", "Sc 0.09 -2.67 -2.38", "O 3.75 1.07 1.23", "O 1.43 3.50 1.34", "O 1.33 1.23 -1.07", "O -0.96 -3.73 -0.91", "O 1.36 -1.37 -1.41", "O -0.87 -1.47 1.30", "O -0.85 -1.10 -4.05", "O -3.12 1.06 -1.38"], "next_state_found": {"method": "HSE06", "higher_by_eV": {"HSE06": 0.05}, "net_spin_μB": 0, "structure": "One F lies on a 4-fold site of O, with 4 Sc at 2.10 to 2.39 Å, 1 H at 2.29 Å and 3 O at 2.59 to 2.73 Å. One H lies between the sites, with 3 Sc at 2.07 to 2.12 Å, 1 F at 2.29 Å and 3 O at 2.33 to 2.47 Å. Those two atoms are 2.29 Å apart."}}, {"method": "HSE06", "charge": -3, "stable_for_fermi_levels_eV": null, "net_spin_μB": 1, "structure": "One H lies between the sites, with 3 Sc at 2.05 to 2.25 Å, 2 O at 2.33 to 2.35 Å and 1 F at 2.35 Å. One F lies 0.42 Å from a 4-fold site of O, with 3 Sc at 2.13 to 2.20 Å, 1 H at 2.35 Å and 2 O at 2.57 to 2.67 Å. Those two atoms are 2.35 Å apart. Its largest moments, in μB, are 0.31 on Sc.", "energy_eV": {"HSE06": -238.91}, "of_which_Kumagai_Oba_correction_eV": 0.657}, {"method": "HSE06", "charge": -4, "stable_for_fermi_levels_eV": null, "net_spin_μB": 0, "structure": "One H lies between the sites, with 3 Sc at 2.03 to 2.33 Å, 2 O at 2.33 to 2.34 Å and 1 F at 2.37 Å. One F lies 0.45 Å from a 4-fold site of O, with 3 Sc at 2.12 to 2.19 Å, 1 H at 2.37 Å and 2 O at 2.57 to 2.66 Å. Those two atoms are 2.37 Å apart.", "energy_eV": {"HSE06": -233.017}, "of_which_Kumagai_Oba_correction_eV": 1.181}], "search": {"charges_tried": [-6, -5, -4, -3, -2, -1, 0, 1, 2], "r2SCAN_relaxations_in_the_small_cell": 623, "r2SCAN_relaxations_in_the_main_cell": 51, "HSE06_relaxations": 23}, "host_crystal": {"lattice": "relaxed in r²SCAN", "primitive_cell_Å": ["4.9176 4.9176 4.9176", "4.9176 -4.9176 -4.9176", "-4.9176 4.9176 -4.9176"], "atoms_Å": ["Sc 0.0000 0.0000 0.0000", "Sc 0.0000 4.9176 0.0000", "Sc 0.0000 0.0000 -4.9176", "Sc 4.9176 0.0000 0.0000", "Sc -2.1054 4.9176 -2.4588", "Sc 7.0231 0.0000 -2.4588", "Sc 2.1054 0.0000 -2.4588", "Sc 2.8122 4.9176 -2.4588", "Sc 2.4588 2.8122 0.0000", "Sc 2.4588 2.1054 -4.9176", "Sc 7.3764 2.1054 0.0000", "Sc -2.4588 2.8122 -4.9176", "Sc 0.0000 2.4588 -7.0231", "Sc 4.9176 2.4588 2.1054", "Sc 4.9176 2.4588 -2.8122", "Sc 0.0000 2.4588 -2.1054", "O 0.9392 1.3915 -3.6275", "O 3.9784 3.5261 -1.2901", "O -0.9392 3.5261 -3.6275", "O 5.8568 1.3915 -1.2901", "O 0.9392 8.4438 -1.2901", "O 3.9784 -3.5261 -3.6275", "O -0.9392 6.3091 -1.2901", "O 5.8568 -1.3915 -3.6275", "O 1.2901 5.8568 -3.5261", "O 3.6275 -0.9392 -1.3915", "O 1.2901 3.9784 -1.3915", "O 3.6275 0.9392 -3.5261", "O 3.6275 5.8568 3.5261", "O 1.2901 -0.9392 -8.4438", "O 3.6275 3.9784 1.3915", "O 1.2901 0.9392 -6.3091", "O 1.3915 6.2077 0.9392", "O 3.5261 -1.2901 -5.8568", "O 3.5261 6.2077 -0.9392", "O 1.3915 -1.2901 -3.9784", "O 3.5261 3.6275 -3.9784", "O 1.3915 1.2901 -0.9392", "O 1.3915 3.6275 -5.8568", "O 3.5261 1.2901 0.9392"], "static_permittivity_in_r2SCAN_xx_yy_zz": [15.6, 15.6, 15.6], "supercells": {"small": {"atoms": 80, "nearest_image_Å": 9.8}, "main": {"atoms": 160, "nearest_image_Å": 13.9, "matrix": [[1, 2, 1], [-2, -1, -1], [-1, 0, 1]], "k_point": [-0.02, -0.23, 0.5]}, "large": {"atoms": 320, "nearest_image_Å": 17}}}, "notes_on_the_results": {"notes_with_values_in_HSE06_unless_they_name_another_method": ["In HSE06 the host traps a hole by itself, 0.19 eV from the band's edge, so a further one that a defect holds no more than 0.05 eV deeper isn't counted."]}, "run_times": ["search of many r²SCAN relaxations, four at a time, in the small cell, 13 runs (80 to 81 atoms): 929 to 2,311 s each on 16 vCPUs (AMD EPYC, Intel Xeon).", "r²SCAN relaxation, in the main cell, 52 runs: 52 to 578 s each on 8 vCPUs (AMD EPYC, Intel Xeon).", "HSE06 band edges, in the primitive cell (40 atoms): 11 s on 32 vCPUs (AMD EPYC).", "r²SCAN band edges, in the primitive cell, 2 runs (40 atoms): 11 to 17 s each on 32 vCPUs (AMD EPYC).", "HSE06 relaxation, in the main cell, 24 runs: 6 to 27 s each on one H100.", "r²SCAN relaxation, in the large cell, 5 runs: 5 to 11 s each on one H100.", "PBE0 relaxation, in the main cell, 5 runs: 6 to 9 s each on one H100.", "PBE0 band edges, in the primitive cell (40 atoms): 13 s on 32 vCPUs (AMD EPYC)."]}